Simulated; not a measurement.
{"formula": "LiNi6O6F", "space_group": "I4/mmm", "property": "effective masses", "method": {"name": "r²SCAN+U without spin–orbit coupling or phonons, as the bare bands' conductivity masses, averaged over each edge's carriers at 300 K", "program": "The DFT code and BoltzTraP2 26.3.1", "known_error": "We have no test on magnets, whose masses depend strongly on the functional and the U."}, "notes": ["A carrier's mass is the harmonic mean over directions.", "The distance to the next band is the least at one k-point, among the states within 0.1 eV of the edge.", "The masses are averaged over magnetic domains.", "The moments are held in their order, which a real crystal may have lost at 300 K. Another order, even of nearly the same energy, can halve or double a heavy mass.", "Values are capped at 50 mₑ. A heavier mass is only rough, and the interpolation's noise can make it far too light.", "These masses can depend strongly on the U, and with the same U two codes differed by a quarter in one of our tests. Real carriers in such a crystal may hop as small polarons, which are left out.", "The remaining notes are on the crystal's structure and ground state.", "In our tests on oxides of divalent Mn or Ni, the gap in r²SCAN with a U was mostly too narrow, by up to 1.8 eV.", "r²SCAN+U can choose the wrong magnetic order, or give one to a crystal that really has none."], "structure": {"cell": {"a": 2.944, "c": 29.312}, "sites": [["Li", "2a", 0, 0, 0], ["Ni", "4e", 0, 0, 0.1425], ["Ni", "4e", 0, 0, 0.2857], ["Ni", "4e", 0, 0, 0.4278], ["O", "4e", 0, 0, 0.0709], ["O", "4e", 0, 0, 0.2142], ["O", "4e", 0, 0, 0.3572], ["F", "2b", 0, 0, 0.5]], "relaxed_in": "r²SCAN+U (U = 2.4 eV on Ni)", "starting_structure": "a calculated one from the Materials Project"}, "values": {"electron_mass_mₑ": 1.5, "electron_masses_by_direction_mₑ": {"in the ab plane": 1.4, "along c": 1.8}, "electron_density_of_states_mass_mₑ": 1.7, "effective_density_of_conduction_states_at_300_K_per_cm3": 5.4e+19, "distance_to_the_next_conduction_band_of_its_spin_eV": 0.01, "hole_mass_mₑ": 1.1, "hole_masses_by_direction_mₑ": {"in the ab plane": 0.7, "along c": "over 50"}, "hole_density_of_states_mass_mₑ": 2.2, "effective_density_of_valence_states_at_300_K_per_cm3": 8.1e+19, "distance_to_the_next_valence_band_of_its_spin_eV": 0.01}, "ground_state": {"method": "r²SCAN+U", "program": "dft", "energy_above_hull_meV_per_atom": 30, "magnetic_order": "antiferromagnetic"}, "notes_on_the_results": {"notes": ["Holes: 0.70 mₑ in the ab plane and over 410 along c, with a harmonic mean of 1.05. Their density-of-states mass, with all bands and valleys, is 2.18 mₑ. At the edge's own wavevector, the next band of its spin lies 0.02 eV lower. Among the states within 0.1 eV of the edge, that vertical distance falls to about 0.01 eV.", "The magnetic cell is twice as large as the crystal's primitive cell. That folds the bands, so the next band can be the same one, brought from another wavevector."]}, "run_times": {"this_property": ["r²SCAN+U single point with band energies, 7 runs (28 atoms, 196 k-points, spin-polarised): from 41 s (bands at 69 k-points) to 1.7 min (bands at 160 k-points) on 16 vCPUs (Intel Xeon), summing to 9.7 min.", "BoltzTraP2, band interpolation and Boltzmann transport (28 atoms, 28 bands, 582 irreducible k-points): 13 s on 4 vCPUs (Intel Xeon).", "Together these used 2.6 vCPU-hours."]}}